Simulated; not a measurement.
{"series": "β-Hydride elimination from NiPr2 in M(NiPr2)(OMe)3, in the gas", "what_changes": "the central atom, M", "about": "These values are gathered from the members' own records, and the series may have further members that aren't given here. A pair of members is compared in the methods that have both. The methods disagree on it if two put it in opposite orders, each by more than any stated margin, and it's otherwise too close to tell if one is within that margin. Signs are counted likewise. A percentage is null where the mean size is within the margin. Agreement between methods doesn't show that they're right.", "quantities": [{"quantity": "the reaction's enthalpy at 298 K, in kJ/mol", "methods_and_checks": ["Single points, in Gaussian bases, on PBE0-D3(BJ) structures, with shared vibrational and spin–orbit terms. CCSD(T) is in a triple-zeta basis, with MP2's correction to quadruple zeta. A member may never have been made. The check that follows covers only the members that are marked as within it. On 16 measured enthalpies of reductive elimination (of H2, CH4, SiH4 or a halogen, mostly from groups 13 and 14), ωB97M-V is off by a mean of 11 kJ/mol (3.7%), and passes the marks that were set beforehand."], "members": [{"member": "Ti(NiPr2)(OMe)3", "ωB97M-V": 156.4, "PBE0-D3(BJ)": 169.5, "r²SCAN-D4": 167.8, "ωB97M(2)": 166.0, "CCSD(T)": 172.1}, {"member": "Zr(NiPr2)(OMe)3", "ωB97M-V": 163.2, "PBE0-D3(BJ)": 171.7, "r²SCAN-D4": 165.6, "ωB97M(2)": 167.5, "CCSD(T)": 170.5}, {"member": "Hf(NiPr2)(OMe)3", "ωB97M-V": 162.1, "PBE0-D3(BJ)": 166.8, "r²SCAN-D4": 162.2, "ωB97M(2)": 167.6, "CCSD(T)": 169.2}, {"member": "Si(NiPr2)(OMe)3", "ωB97M-V": 144.0, "PBE0-D3(BJ)": 144.0, "r²SCAN-D4": 135.8, "ωB97M(2)": 139.0, "CCSD(T)": 139.1}], "agreement": {"margin": 4.0, "all methods": {"on_each_member's_sign": {"agree": 4, "disagree": 0}, "on_each_pair's_order": {"agree": 3, "disagree": 1, "too_close_to_tell": 2}}, "PBE0-D3(BJ) against ωB97M-V": {"on_each_member's_sign": {"agree": 4, "disagree": 0}, "on_each_pair's_order": {"agree": 3, "disagree": 0, "too_close_to_tell": 3}, "mean_difference": 6.58, "mean_absolute_difference_as_percent_of_the_mean_size": 4.2, "mean_absolute_difference_in_changes_between_members_as_percent_of_their_mean_size": 68.1}, "r²SCAN-D4 against ωB97M-V": {"on_each_member's_sign": {"agree": 4, "disagree": 0}, "on_each_pair's_order": {"agree": 3, "disagree": 1, "too_close_to_tell": 2}, "mean_difference": 1.43, "mean_absolute_difference_as_percent_of_the_mean_size": 3.5, "mean_absolute_difference_in_changes_between_members_as_percent_of_their_mean_size": 96.5}, "ωB97M(2) against ωB97M-V": {"on_each_member's_sign": {"agree": 4, "disagree": 0}, "on_each_pair's_order": {"agree": 3, "disagree": 0, "too_close_to_tell": 3}, "mean_difference": 3.6, "mean_absolute_difference_as_percent_of_the_mean_size": 3.9, "mean_absolute_difference_in_changes_between_members_as_percent_of_their_mean_size": 71.1}, "CCSD(T) against ωB97M-V": {"on_each_member's_sign": {"agree": 4, "disagree": 0}, "on_each_pair's_order": {"agree": 3, "disagree": 0, "too_close_to_tell": 3}, "mean_difference": 6.3, "mean_absolute_difference_as_percent_of_the_mean_size": 5.6, "mean_absolute_difference_in_changes_between_members_as_percent_of_their_mean_size": 97.9}}}, {"quantity": "the saddle point's enthalpy over the separate reactants at 298 K, in kJ/mol", "methods_and_checks": ["Single points, in Gaussian bases, on PBE0-D3(BJ) structures, with shared vibrational and spin–orbit terms. CCSD(T) is in a triple-zeta basis, with MP2's correction to quadruple zeta. A member may never have been made. The check that follows covers only the members that are marked as within it. A check on 9 measured activation energies (of β-hydride elimination from alkyls of B, Al and Ga, and of the decay of SiH4, Si2H6 and GeH4) missed its marks, as only 5 gave a saddle in PBE0. With ωB97M-V added for such saddles, 9 of the same cases give one, and ωB97M-V is off by a mean of 10 kJ/mol (6.3%), and most on Si2H6, whose saddle lies under its products. Its changes between like molecules are 83% off, and too few are clear for a verdict."], "members": [{"member": "Ti(NiPr2)(OMe)3", "ωB97M-V": 167.6, "PBE0-D3(BJ)": 176.1, "r²SCAN-D4": 167.6, "ωB97M(2)": 172.5, "CCSD(T)": 173.7}, {"member": "Zr(NiPr2)(OMe)3", "note": "In enthalpy the saddle lies below the separate products, so parting those takes more than this barrier.", "ωB97M-V": 149.1, "PBE0-D3(BJ)": 155.5, "r²SCAN-D4": 142.5, "ωB97M(2)": 153.7, "CCSD(T)": 154.8}, {"member": "Hf(NiPr2)(OMe)3", "note": "In enthalpy the saddle lies below the separate products, so parting those takes more than this barrier.", "ωB97M-V": 159.8, "PBE0-D3(BJ)": 162.9, "r²SCAN-D4": 152.1, "ωB97M(2)": 162.2, "CCSD(T)": 166.8}, {"member": "Si(NiPr2)(OMe)3", "ωB97M-V": 285.6, "PBE0-D3(BJ)": 274.9, "r²SCAN-D4": 263.6, "ωB97M(2)": 287.5, "CCSD(T)": 291.5}], "agreement": {"margin": 4.0, "all methods": {"on_each_member's_sign": {"agree": 4, "disagree": 0}, "on_each_pair's_order": {"agree": 6, "disagree": 0}}, "PBE0-D3(BJ) against ωB97M-V": {"on_each_member's_sign": {"agree": 4, "disagree": 0}, "on_each_pair's_order": {"agree": 6, "disagree": 0}, "mean_difference": 1.82, "mean_absolute_difference_as_percent_of_the_mean_size": 3.8, "mean_absolute_difference_in_changes_between_members_as_percent_of_their_mean_size": 14.6}, "r²SCAN-D4 against ωB97M-V": {"on_each_member's_sign": {"agree": 4, "disagree": 0}, "on_each_pair's_order": {"agree": 6, "disagree": 0}, "mean_difference": -9.08, "mean_absolute_difference_as_percent_of_the_mean_size": 4.8, "mean_absolute_difference_in_changes_between_members_as_percent_of_their_mean_size": 16.1}, "ωB97M(2) against ωB97M-V": {"on_each_member's_sign": {"agree": 4, "disagree": 0}, "on_each_pair's_order": {"agree": 6, "disagree": 0}, "mean_difference": 3.45, "mean_absolute_difference_as_percent_of_the_mean_size": 1.8, "mean_absolute_difference_in_changes_between_members_as_percent_of_their_mean_size": 2.7}, "CCSD(T) against ωB97M-V": {"on_each_member's_sign": {"agree": 4, "disagree": 0}, "on_each_pair's_order": {"agree": 6, "disagree": 0}, "mean_difference": 6.17, "mean_absolute_difference_as_percent_of_the_mean_size": 3.2, "mean_absolute_difference_in_changes_between_members_as_percent_of_their_mean_size": 1.0}}}]}